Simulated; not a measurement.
{"formula": "Y3Mg2Ga", "space_group": "P-3m1", "property": "plasma frequency and Fermi velocity", "method": {"name": "r²SCAN", "program": "The DFT code and BoltzTraP2 26.3.1", "known_error": "In our tests on 28 metals, its plasma frequencies missed the measured ones by 13% in the median and were mostly too high, most of all in the magnets Fe and FeSn, at 1.7 and 2.6 times the measured."}, "notes": ["BoltzTraP2 interpolated the bands from 394 irreducible k-points. The sums over the Fermi surface are at 300 K, without spin–orbit coupling. The plasma frequency is Drude's, unscreened. All electrons are taken to have one mean free path λ, which isn't calculated. Correlations that make electrons heavier are left out."], "values": {"plasma_frequency_eV": 2.91, "rms_fermi_velocity_1e5_m_per_s": 3.22, "resistivity_times_mean_free_path_1e-16_ohm_m2": 19.9, "lowest_plasma_frequency_eV": 2.86, "highest_plasma_frequency_eV": 2.94, "resistivity_times_mean_free_path_along_best_axis_1e-16_ohm_m2": 18.8, "resistivity_times_mean_free_path_along_worst_axis_1e-16_ohm_m2": 20.5}, "structure": {"cell": {"a": 5.245, "c": 6.453}, "sites": [["Y", "1a", 0, 0, 0], ["Y", "2d", "1/3", "2/3", 0.3475], ["Mg", "2d", "1/3", "2/3", 0.8537], ["Ga", "1b", 0, 0, 0.5]], "relaxed_in": "r²SCAN", "starting_structure": "a calculated one from the Alexandria database"}, "ground_state": {"method": "r²SCAN", "program": "dft", "energy_above_hull_meV_per_atom": 44, "magnetic_order": "none"}, "notes_on_the_results": {"notes": ["The plasma frequency is 2.94 eV in the ab plane and 2.86 along c, with a root mean square of 2.91. On their own k-mesh, these sums have 0.80 states per eV and atom at the Fermi level.", "The resistivity times λ is 20.5 × 10⁻¹⁶ Ω m² in the ab plane and 18.8 along c, with a harmonic mean of 19.9."]}, "run_times": {"this_property": ["r²SCAN single point with band energies, 2 runs (6 atoms, 288 k-points): 7 s (bands at 60 k-points) and 11 s (bands at 182 k-points) on 4 vCPUs (AMD EPYC).", "r²SCAN single point with band energies, 3 runs (6 atoms, 288 k-points): from 8 s (bands at 394 k-points) to 10 s (bands at 320 k-points) on 16 vCPUs (AMD EPYC), summing to 28 s.", "BoltzTraP2, band interpolation and Boltzmann transport, 3 runs (6 atoms, 5 bands): from 4 s (60 irreducible k-points) to 4 s (394 irreducible k-points) on 4 vCPUs (AMD EPYC), summing to 12 s.", "Together these used 9.5 vCPU-minutes."]}}